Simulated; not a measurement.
{"formula": "Ti4InGaC2", "space_group": "P-6m2", "property": "orbital make-up of the electronic states", "method": {"name": "r²SCAN, with Löwdin's projections of the states", "program": "our DFT code", "known_error": "In our tests on 61 crystals, our DFT code and VASP agreed within 0.05 eV on a centre and 1 point on a share nine times in ten, but another choice of orbitals often changes a share by 10 to 60% of itself, and typically moves a centre by 0.1 eV, or by 0.3 for an early metal's d and 0.7 for a metal's p."}, "notes": ["Our DFT code projects the states on free atoms' orbitals, made orthogonal by Löwdin's method, and our own script averages over energy, so counts and shares are approximate.", "A shell's centre is the mean energy of the middle 80% of its filled states, over all its element's atoms, and its marks are the means around their 10% and 90% points. Its count includes its share of the bonds, so a formally empty shell has one too.", "Energies are from the Fermi level, and states are counted down to −17 eV. A shell may have gaps between its marks, so its centre is a mean and needn't be a level. Weight in a distant band can pull a mark far out, and the centre too.", "Densities of states are of both spins, and are converged to about 5%, except beside narrow peaks and in dips. Those at the Fermi level are averaged over about 0.1 eV, so beside a steep edge they take in its tail.", "The rest of the states lies in shells that aren't named, such as most elements' outer s, or in no orbital, as between the atoms. Most metals' empty p shells aren't projected on, so their neighbours' counts and shares take in part of that weight.", "These states are calculated without spin–orbit coupling, which would split In 5p."], "values": {"filled_shells": {"Ti 3d": {"electrons_per_atom": 2.8, "centre_eV": -2.24, "lower_mark_eV": null, "upper_mark_eV": -0.4}, "In 5s": {"electrons_per_atom": 1.2, "centre_eV": -5.48, "lower_mark_eV": -8.7, "upper_mark_eV": -1.9}, "In 5p": {"electrons_per_atom": 2.4, "centre_eV": -2.89, "lower_mark_eV": null, "upper_mark_eV": -0.9}, "Ga 4s": {"electrons_per_atom": 1.3, "centre_eV": -5.81, "lower_mark_eV": -8.4, "upper_mark_eV": -2.6}, "Ga 4p": {"electrons_per_atom": 2.3, "centre_eV": -2.38, "lower_mark_eV": null, "upper_mark_eV": -0.8}, "C 2p": {"electrons_per_atom": 3.4, "centre_eV": -3.46, "lower_mark_eV": -4.8, "upper_mark_eV": -2.4}}, "states_at_the_fermi_level_per_eV_per_atom": 0.3, "mean_states_per_eV_per_atom_in_ranges_from_the_fermi_level": {"−1.5 to 0 eV": 0.64, "−0.3 to 0 eV": 0.35, "0 to 0.3 eV": 0.29, "0 to 1.5 eV": 0.48}, "shares_at_the_fermi_level_percent": {"Ti 3d": 84, "Ga 4p": 5, "In 5p": 4, "C 2p": 2, "In 5s": 1, "Ga 4s": 1, "the rest": 4}, "states_at_the_fermi_level_per_eV_per_atom_of_its_element": {"Ti 3d": 0.5, "In 5s": 0.031, "In 5p": 0.1, "Ga 4s": 0.025, "Ga 4p": 0.11, "C 2p": 0.021}}, "structure": {"cell": {"a": 3.101, "c": 13.749}, "sites": [["Ti", "2g", 0, 0, 0.3408], ["Ti", "2h", "1/3", "2/3", 0.177], ["In", "1a", 0, 0, 0], ["Ga", "1d", "1/3", "2/3", 0.5], ["C", "2i", "2/3", "1/3", 0.258]], "relaxed_in": "r²SCAN", "starting_structure": "a calculated one from the Open Quantum Materials Database"}, "ground_state": {"method": "r²SCAN", "program": "our DFT code", "energy_above_hull_meV_per_atom": 4, "magnetic_order": "none"}, "notes_on_the_results": {"notes": ["Part of Ti 3d lies far down, among the s bands, which pull its lower mark down to −6.3 eV, so that isn't given as a value.", "Part of In 5p lies far down, among the s bands, which pull its lower mark down to −7.3 eV, so that isn't given as a value.", "Part of Ga 4p lies far down, among the s bands, which pull its lower mark down to −6.8 eV, so that isn't given as a value.", "Within 1.5 eV of the Fermi level the density of states, per eV and atom and averaged over about 0.1 eV, is highest (1.08) at −1.25 eV. It stays above half of that from −1.53 to −0.63 eV, which reaches beyond those 1.5 eV. Within 1.5 eV of the Fermi level it is lowest (0.28) at +0.15 eV."]}, "run_times": {"this_property": ["Our DFT code, r²SCAN single point with density of states (8 atoms, 507 k-points, 2,880-point k-mesh for the density of states): 45 s on 4 vCPUs (AMD EPYC)."]}}